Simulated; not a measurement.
{"formula": "Nb2O5", "space_group": "C2/m", "property": "core-level binding energy in X-ray photoemission", "of": {"line": "O 1s"}, "method": {"name": "HSE06 without the valence electrons' spin–orbit coupling, with a core electron taken out of one atom in a supercell of 63 atoms, and the valence electrons relaxed (ΔSCF)", "program": "dft", "known_error": "In our tests without moments, this calculation in HSE06 missed 25 measured lines of B to Ti by 0.45 eV on average, mostly on the low side."}, "notes": ["The hole leaves the supercell charged. The DFT code adds 0.46 eV for its periodic images, with the electrons' permittivity of 4.6 to 4.9 that it gives in r²SCAN.", "Counted from the valence band's top, an energy tells as much of that top as of the atom's charge, and a spectrum that is counted from the Fermi level would lie higher.", "The sites of O are numbered as the structure lists them, and a value without a site is the mean over its atoms.", "The energies are the calculation's own, with no measured line to set their scale. In the supercell, the DFT code's search for a lower state of the electrons was off. Satellites, vibrations and surfaces are left out.", "The remaining notes are on the crystal's structure and ground state.", "The gap in r²SCAN is typically 20 to 30% too narrow, by our tests."], "caution": "The crystal's structure or ground state is in some doubt; see the notes after the results.", "values": {"binding_energy_from_the_valence_band_top_eV": 526.74, "binding_energy_from_the_valence_band_top_by_site_eV": {"O1": 526.93, "O2": 526.36, "O3": 527.02}, "counted_from": "the valence band's top"}, "structure": {"cell": {"a": 12.895, "b": 3.824, "c": 3.983, "beta": 90.7}, "sites": [["Nb", "4i", 0.1464, 0, 0.0665], ["O", "2a", 0, 0, 0], ["O", "4i", 0.1488, 0, 0.5121], ["O", "4i", 0.3152, 0, 0.996]], "relaxed_in": "r²SCAN", "starting_structure": "a calculated one from the Materials Project"}, "ground_state": {"method": "r²SCAN", "program": "dft", "energy_above_hull_meV_per_atom": 8, "magnetic_order": "none"}, "notes_on_the_results": {"notes": ["The same calculation in plain r²SCAN gives a mean of 528.11 eV. Part of that difference is the core's own, and alike in all of the element's crystals.", "The energies include +0.05 eV, by which a finer search of the k-points moves their zero in the ground state's own functional.", "The remaining notes are on the crystal's structure and ground state.", "The crystal lies 8 meV per atom above another structure of this formula, a measured one (COD 1528678) in space group C2/c."]}, "run_times": {"this_property": ["HSE06 single point (7 atoms, 81 k-points): 88 s on 16 vCPUs (AMD EPYC).", "r²SCAN DFPT permittivity and Born charges with their ground state (7 atoms, 192 k-points): 26 s on 16 vCPUs (AMD EPYC).", "pydefect, image-charge correction: 2 s on 4 vCPUs (Intel Xeon).", "HSE06 ΔSCF core-level binding energy from a ground state and a spin-polarised core-hole run, 3 runs (63 atoms, 9 k-points): 9.7 to 14 min each on 32 vCPUs (AMD EPYC), summing to 37 min.", "r²SCAN single point (7 atoms, 81 k-points): 3 s on 4 vCPUs (AMD EPYC).", "r²SCAN ΔSCF core-level binding energy from a ground state and a spin-polarised core-hole run, 3 runs (63 atoms, 9 k-points): 40 s to 2.2 min each on 16 vCPUs, summing to 3.9 min.", "Together these used 21 vCPU-hours."]}}